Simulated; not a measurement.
{"formula": "CrIr2Zn2", "space_group": "I4/mmm", "property": "electric field gradients and quadrupole couplings", "method": {"name": "r²SCAN", "program": "dft", "known_error": "These runs use the DFT code's usual PAW data, as the ground state did."}, "notes": ["The gradients are for atoms at rest. Vzz is the tensor's principal value of largest size. A coupling is the size of eQVzz/h, for the isotope's tabulated quadrupole moment Q (Stone, IAEA, INDC(NDS)-0833, 2021).", "Spin–orbit coupling is left out, which can move the gradients at and beside Ir. In our tests it moved some heavy elements' by next to nothing, and Bi's in Bi₂Se₃ by over half.", "The gradients are those of the magnetic state, whose order, uneven filling of the orbitals or slight distortion can give a site a gradient or an asymmetry that the structure's symmetry forbids. Where it makes a site's atoms differ, the largest is given. An NQR line leaves out the hyperfine field of that order, which would split it.", "The remaining notes are on the crystal's structure and ground state.", "r²SCAN puts the magnetic metals Cr, Fe and Co too low in energy beside many of their compounds, so one that has been made can seem unstable, most of all where that element is among its competing phases.", "r²SCAN can give a metal moments that are too large, or that the real one lacks, and can choose the wrong order."], "caution": "Some of these results are doubtful; see the notes after them.", "structure": {"cell": {"a": 2.964, "c": 15.418}, "sites": [["Cr", "2a", 0, 0, 0], ["Ir", "4e", 0, 0, 0.3999], ["Zn", "4e", 0, 0, 0.2011]], "relaxed_in": "r²SCAN", "starting_structure": "a calculated one from the Alexandria database"}, "values": {"sites": {"Cr": {"Vzz_1e21_V_per_m2": 2.2, "asymmetry": 0.08, "isotope": "53Cr", "quadrupole_coupling_size_MHz": 7.99, "highest_NQR_line_MHz": 4.0}, "Ir": {"Vzz_1e21_V_per_m2": -1.6, "asymmetry": 0.1, "Vzz_axis": "along c", "isotope": "191Ir", "quadrupole_coupling_size_MHz": 31.5, "highest_NQR_line_MHz": 15.8}, "Zn": {"Vzz_1e21_V_per_m2": -0.51, "asymmetry": 0.13, "isotope": "67Zn", "quadrupole_coupling_size_MHz": 1.49, "highest_NQR_line_MHz": 0.447}}}, "ground_state": {"method": "r²SCAN", "program": "dft", "energy_above_hull_meV_per_atom": 46, "magnetic_order": "antiferromagnetic"}, "notes_on_the_results": {"notes": ["By Löwdin's projections in the DFT code, Ir's d orbitals hold 8.22 electrons, and dxy + dx²−y² − (dxz + dyz)/2 − dz² is −0.12, with z along the axis of Vzz. These counts move charge from anions to cations, so they compare only between sites with like neighbours, and to about 0.03 electron. A positive imbalance makes Vzz more positive, but uneven p orbitals, which aren't counted, often outweigh it.", "The gradient at Ir is less sure than the known error says.", "At Cr and Zn, a coarser mesh of k-points may change the gradient by up to a quarter, or by 0.04 × 10²¹ V/m² where it is small.", "The remaining notes are on the crystal's structure and ground state.", "The crystal's relaxation moved far from the starting structure."]}, "run_times": {"this_property": ["r²SCAN single point with electric field gradients (10 atoms, 2,940 k-points, spin-polarised): 1.8 min on 16 vCPUs (Intel Xeon).", "r²SCAN single point with electric field gradients on a coarser k-mesh as a check (10 atoms, 1,350 k-points, spin-polarised): 46 s on 16 vCPUs (Intel Xeon).", "r²SCAN single point (10 atoms, 672 k-points, spin-polarised): 29 s on 16 vCPUs (AMD EPYC).", "Together these used 48 vCPU-minutes."]}}